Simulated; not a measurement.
{"formula": "TiRh2Pt", "space_group": "P4/mmm", "property": "plasma frequency and Fermi velocity", "method": {"name": "r²SCAN", "program": "The DFT code and BoltzTraP2 26.3.1", "known_error": "In our tests on 28 metals, its plasma frequencies missed the measured ones by 13% in the median and were mostly too high, most of all in the magnets Fe and FeSn, at 1.7 and 2.6 times the measured."}, "notes": ["BoltzTraP2 interpolated the bands from 320 irreducible k-points. The sums over the Fermi surface are at 300 K, without spin–orbit coupling. The plasma frequency is Drude's, unscreened. All electrons are taken to have one mean free path λ, which isn't calculated. Correlations that make electrons heavier are left out."], "structure": {"cell": {"a": 3.869, "c": 3.808}, "sites": [["Ti", "1a", 0, 0, 0], ["Rh", "2e", 0, 0.5, 0.5], ["Pt", "1c", 0.5, 0.5, 0]], "relaxed_in": "r²SCAN", "starting_structure": "a calculated one from the Alexandria database"}, "values": {"plasma_frequency_eV": 5.52, "rms_fermi_velocity_1e5_m_per_s": 5.65, "resistivity_times_mean_free_path_1e-16_ohm_m2": 9.52, "lowest_plasma_frequency_eV": 5.44, "highest_plasma_frequency_eV": 5.56, "resistivity_times_mean_free_path_along_best_axis_1e-16_ohm_m2": 9.27, "resistivity_times_mean_free_path_along_worst_axis_1e-16_ohm_m2": 10.0}, "ground_state": {"method": "r²SCAN", "program": "dft", "energy_above_hull_meV_per_atom": 0, "magnetic_order": "none"}, "notes_on_the_results": {"notes": ["The plasma frequency is 5.56 eV in the ab plane and 5.44 along c, with a root mean square of 5.52. On their own k-mesh, these sums have 0.52 states per eV and atom at the Fermi level.", "The resistivity times λ is 9.27 × 10⁻¹⁶ Ω m² in the ab plane and 10.0 along c, with a harmonic mean of 9.52."]}, "run_times": {"this_property": ["r²SCAN single point with band energies, 3 runs (4 atoms, 700 k-points): from 9 s (bands at 135 k-points) to 14 s (bands at 320 k-points) on 4 vCPUs (AMD EPYC), summing to 33 s.", "BoltzTraP2, band interpolation and Boltzmann transport, 2 runs (4 atoms, 5 bands): 10 s (320 irreducible k-points) and 11 s (135 irreducible k-points) on 4 vCPUs (Intel Xeon).", "Together these used 3.6 vCPU-minutes."]}}